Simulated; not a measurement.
{"material": "amorphous SiO₂/largely crystalline HfO₂ with an oxide layer of 50% Al and 50% Eu", "family": "dipole layers between amorphous silica and largely crystalline hafnia", "design": {"dopant": "Eu", "codopant": "Al", "share": 50}, "added_cations_1e14_per_cm2": {"Al": 3.63, "Eu": 3.63}, "method": "Learned potentials made this structure. NEP89 quenched the two films, and PET-MAD relaxed them, and then, with every mass set to 25 u, melted the middle of the stack at 5000 K, held it at 3200 K for 4.5 ps, cooled it to 1400 K in 9 ps and then to 100 K, and relaxed it. r²SCAN in VASP at 420 eV (PAW, Γ point, dipole correction) then relaxed it for up to 12 steps, towards 0.12 eV/Å. Atoms tagged 0 stayed where the potentials put them, and those tagged 2 moved as one body. A threshold shift is the vacuum step of a blank, which is the same stack with a layer of HfO₂, less this stack's. The learned potential is poor for open 4f shells, so it melted Y in place of Eu, and only the DFT relaxation tells the two apart. There Eu is trivalent, with its 4f electrons held in the core, so their levels are left out of the gap. Our DFT code has no PAW file of Eu, Gd or Yb with 4f in the core, so VASP calculated these cells. The undoped ones are our DFT code's.", "check_against_measurements": "This method missed its check: for six elements, differences between mean shifts were 0.32 V off, where 0.25 was allowed and predicting no change gives 0.44. That supports a large change's direction, and not its size. The other quantities are unchecked. Measured with Al alone, in other stacks: +40 mV for each 10¹⁴/cm² (Suarez-Segovia et al., IEEE Electron Device Letters), and +0.12 V for 0.56 nm of its oxide (Zheng et al., IEEE Transactions on Electron Devices, 2022). No measured shift was compared for Eu.", "limits": "There is no silicon channel, gate metal or fixed charge, and the layer was put at the interface by hand. The potentials have no explicit long-range electrostatics. PET-MAD's energies favour large dipoles more than r²SCAN's do, so it probably exaggerates differences between layers. The slab's free faces can set its gap. The melt's height is fixed by an assumed volume for each oxide, which the added thickness mostly repeats.", "note": "This is one small glass. Its step scatters from glass to glass by 0.6 to 1.2 V, depending on the layer, so only the mean of many is a prediction. A state's shares are of its weight inside VASP's PAW spheres, and another division would give other shares.", "zero_of_the_shifts": "The blank only adds HfO₂ to HfO₂, which should shift nothing, yet its vacuum step lies 0.26 ± 0.05 V from that of the stack with no layer, for an unknown cause. So the zero of these shifts is unsure by about that much, and those from the blank were mostly more negative than the measured ones. This layer's mean shift is negative from the blank and positive from the stack with no layer, so the calculation doesn't show which way it moves a threshold.", "threshold_shift_of_all_cells_V": {"mean": -0.202, "standard_error": 0.072, "cells": 128, "mean_from_the_stack_with_no_layer": 0.062}, "r2SCAN": {"vacuum_step_hafnia_less_silica_eV": -1.245, "slab_gap_eV": 4.246, "highest_filled_state_shares": {"Si": 0.0, "O": 0.95, "Hf": 0.04, "Al": 0.0, "Eu": 0.02}, "lowest_empty_state_shares": {"Si": 0.0, "O": 0.13, "Hf": 0.87, "Al": 0.0, "Eu": 0.0}, "threshold_shift_V": -0.022, "largest_force_left_eV_per_angstrom": 0.086, "dopants": {"Al": {"effective_coordination_number": 4.34, "oxygen_bond_angstrom": 1.819, "share_of_its_oxygens_on_Si": 0.56, "share_of_its_oxygens_on_Hf": 0.38}, "Eu": {"effective_coordination_number": 5.84, "oxygen_bond_angstrom": 2.34, "share_of_its_oxygens_on_Si": 0.65, "share_of_its_oxygens_on_Hf": 0.45}}, "Si_O_Si_bridges": 37, "oxygens_on_one_Si": 22, "O_O_bonds": 0}, "structure_from_the_learned_potentials": {"cell_angstrom": [10.5, 10.5, 29.0], "elements": "Si O Si O O O O O O Si O O Si O O O Si O O O Si O O O Si O O O O O Si O Si Si Si Si Si Si O O O O O Si Si O O O Si O O Si O Si Si O O Si O Si O O O O Si O O O O O Si O O O O Hf O O O O Hf O O Hf O Hf Hf O O O O O Hf O Hf O Hf O Hf Hf Hf O Hf O Hf O Hf O Hf O O Hf O O Hf O Hf O O O O O O Hf Hf Hf Hf O O O O Hf O O O O O O O O O Hf O O Al Al O Eu Eu Eu O O O Al Eu O O O O O O O Al O", "tags": "11010110011110111000000011111010111100011100100100101001100110111001000112222112122212121111211211121212221122211211221112111221122222221111221211111111111111111111", "positions_angstrom": [[9.914, 6.678, 15.478], [5.177, 5.235, 15.302], [9.562, 9.841, 6.677], [8.88, 4.973, 12.722], [8.583, 8.67, 6.069], [9.01, 1.678, 17.879], [2.298, 0.374, 10.167], [3.155, 3.699, 8.232], [9.185, 4.072, 5.972], [4.141, 5.834, 11.634], [0.272, 9.365, 12.294], [10.271, 2.667, 12.084], [7.722, 8.077, 9.936], [2.905, 9.26, 7.965], [3.98, 8.892, 10.209], [6.19, 2.743, 10.613], [2.586, 9.425, 9.572], [1.441, 1.63, 7.668], [7.373, 2.01, 6.152], [2.531, 6.176, 7.682], [7.741, 3.559, 6.603], [5.068, 5.57, 7.962], [2.299, 7.861, 5.742], [6.284, 1.317, 8.423], [0.828, 2.872, 18.454], [0.952, 2.855, 9.891], [9.164, 8.81, 10.172], [5.195, 4.676, 12.153], [4.763, 9.767, 12.619], [8.574, 0.166, 7.694], [5.069, 8.729, 11.36], [7.752, 3.458, 8.259], [3.632, 10.0, 13.785], [7.197, 2.384, 9.373], [5.258, 3.029, 11.917], [4.015, 5.999, 16.183], [7.122, 0.737, 7.167], [2.515, 6.272, 6.064], [0.587, 4.054, 7.688], [2.994, 1.278, 17.916], [4.178, 7.559, 16.334], [3.619, 5.57, 10.11], [2.121, 0.061, 5.764], [1.067, 1.28, 6.099], [9.102, 5.753, 11.334], [4.037, 5.784, 5.588], [10.129, 0.573, 5.764], [1.334, 8.459, 10.014], [3.575, 5.255, 8.516], [0.416, 9.106, 7.189], [7.861, 6.594, 10.634], [7.108, 8.424, 6.768], [5.637, 2.478, 13.42], [5.492, 5.781, 6.402], [1.964, 9.177, 6.639], [6.562, 8.916, 10.742], [4.951, 7.201, 11.864], [1.657, 3.068, 8.404], [7.347, 8.009, 8.328], [9.885, 3.052, 10.561], [10.326, 6.847, 11.45], [6.373, 9.893, 6.609], [2.924, 5.767, 12.686], [3.656, 2.746, 11.829], [0.034, 8.407, 10.986], [0.985, 2.749, 5.39], [1.237, 5.369, 5.516], [8.668, 2.063, 10.061], [6.233, 7.219, 6.136], [6.572, 4.59, 6.075], [0.334, 4.105, 6.087], [0.592, 10.316, 15.144], [9.73, 9.746, 17.527], [2.41, 8.111, 21.79], [0.647, 3.178, 23.605], [4.159, 6.998, 22.076], [5.905, 5.591, 21.591], [0.699, 6.634, 19.838], [4.004, 9.437, 19.446], [7.664, 0.371, 23.542], [5.771, 0.088, 19.365], [4.155, 3.182, 23.603], [0.654, 0.369, 23.548], [4.153, 1.747, 22.078], [9.373, 2.369, 14.697], [0.659, 6.995, 22.083], [9.322, 5.766, 19.418], [7.651, 3.181, 23.601], [7.863, 4.788, 18.306], [4.265, 6.537, 19.987], [10.32, 4.089, 18.754], [9.518, 4.589, 10.263], [9.402, 4.33, 23.178], [0.658, 9.632, 19.678], [6.009, 5.8, 19.232], [2.398, 0.334, 21.593], [9.352, 0.258, 19.354], [9.197, 7.45, 18.374], [7.382, 2.83, 18.288], [2.401, 4.33, 23.178], [0.621, 8.215, 18.128], [5.903, 2.862, 21.783], [9.527, 0.938, 15.998], [4.152, 5.622, 23.544], [0.649, 1.744, 22.076], [4.166, 8.43, 23.605], [7.649, 8.65, 17.337], [2.542, 7.447, 18.364], [5.904, 4.332, 23.172], [7.659, 8.43, 23.603], [5.91, 8.114, 21.781], [2.386, 0.774, 16.053], [0.693, 1.712, 19.669], [9.402, 5.59, 21.597], [2.551, 5.762, 19.354], [5.773, 1.51, 17.864], [9.412, 9.583, 23.174], [9.413, 8.112, 21.789], [5.656, 3.81, 19.121], [3.831, 2.55, 15.965], [7.592, 6.63, 20.087], [0.664, 8.427, 23.61], [6.543, 6.84, 17.561], [4.133, 2.93, 18.049], [2.453, 0.163, 19.497], [7.655, 1.746, 22.072], [5.912, 9.58, 23.173], [2.284, 3.679, 18.757], [5.662, 9.321, 17.701], [5.907, 0.338, 21.591], [7.65, 5.623, 23.55], [7.659, 6.998, 22.077], [4.156, 0.371, 23.546], [2.4, 2.858, 21.793], [9.408, 0.337, 21.586], [2.396, 5.586, 21.595], [0.506, 6.902, 16.628], [4.159, 1.549, 19.976], [6.979, 3.168, 16.338], [2.658, 0.86, 13.704], [0.653, 5.619, 23.555], [2.411, 9.58, 23.178], [7.663, 9.637, 19.208], [9.401, 2.865, 21.784], [9.891, 3.784, 13.706], [0.879, 9.011, 13.899], [8.501, 7.481, 15.718], [6.02, 1.388, 15.429], [7.295, 5.351, 16.014], [1.808, 1.618, 11.76], [7.718, 10.469, 15.938], [2.698, 5.564, 15.328], [2.281, 9.608, 17.314], [3.891, 8.615, 17.702], [3.684, 3.837, 14.115], [3.989, 5.192, 17.673], [9.438, 5.145, 15.252], [1.132, 4.22, 13.785], [2.608, 8.761, 13.84], [7.606, 1.581, 19.962], [4.25, 10.391, 15.265], [0.847, 2.07, 16.958], [1.665, 5.895, 13.913], [0.391, 7.221, 14.185]]}, "structure_after_r2SCAN": {"cell_angstrom": [10.5, 10.5, 29.0], "elements": "Si O Si O O O O O O Si O O Si O O O Si O O O Si O O O Si O O O O O Si O Si Si Si Si Si Si O O O O O Si Si O O O Si O O Si O Si Si O O Si O Si O O O O Si O O O O O Si O O O O Hf O O O O Hf O O Hf O Hf Hf O O O O O Hf O Hf O Hf O Hf Hf Hf O Hf O Hf O Hf O Hf O O Hf O O Hf O Hf O O O O O O Hf Hf Hf Hf O O O O Hf O O O O O O O O O Hf O O Al Al O Eu Eu Eu O O O Al Eu O O O O O O O Al O", "tags": "11010110011110111000000011111010111100011100100100101001100110111001000112222112122212121111211211121212221122211211221112111221122222221111221211111111111111111111", "positions_angstrom": [[10.142, 6.563, 15.264], [5.282, 5.113, 14.989], [9.562, 9.841, 6.677], [8.909, 4.933, 12.676], [8.583, 8.67, 6.069], [9.23, 1.556, 17.562], [2.298, 0.305, 10.167], [3.155, 3.699, 8.232], [9.185, 4.072, 5.972], [4.261, 5.846, 11.565], [0.295, 9.258, 12.174], [10.215, 2.612, 12.012], [7.821, 8.053, 9.888], [2.905, 9.26, 7.965], [4.129, 8.94, 10.141], [6.297, 2.748, 10.534], [2.672, 9.376, 9.572], [1.441, 1.63, 7.668], [7.373, 2.01, 6.152], [2.531, 6.176, 7.682], [7.741, 3.559, 6.603], [5.068, 5.57, 7.962], [2.299, 7.861, 5.742], [6.284, 1.317, 8.423], [1.073, 2.77, 18.147], [0.958, 2.849, 9.876], [9.306, 8.71, 10.011], [5.294, 4.652, 12.0], [5.003, 9.797, 12.519], [8.574, 0.166, 7.694], [5.231, 8.736, 11.273], [7.752, 3.458, 8.259], [3.825, 9.974, 13.628], [7.253, 2.342, 9.323], [5.334, 3.014, 11.775], [4.175, 5.875, 15.926], [7.122, 0.737, 7.167], [2.515, 6.272, 6.064], [0.587, 4.054, 7.688], [3.169, 1.185, 17.684], [4.352, 7.442, 16.01], [3.634, 5.604, 10.083], [2.121, 0.061, 5.764], [1.067, 1.28, 6.099], [9.116, 5.697, 11.27], [4.037, 5.784, 5.588], [10.129, 0.573, 5.764], [1.496, 8.321, 10.002], [3.575, 5.255, 8.516], [0.416, 9.106, 7.189], [7.898, 6.58, 10.606], [7.108, 8.424, 6.768], [5.753, 2.41, 13.231], [5.492, 5.781, 6.402], [1.964, 9.177, 6.639], [6.731, 8.95, 10.706], [5.097, 7.206, 11.762], [1.657, 3.068, 8.404], [7.347, 8.009, 8.328], [9.874, 2.993, 10.489], [10.388, 6.731, 11.327], [6.373, 9.893, 6.609], [3.063, 5.781, 12.614], [3.741, 2.71, 11.652], [0.133, 8.285, 10.875], [0.985, 2.749, 5.39], [1.237, 5.369, 5.516], [8.725, 1.956, 9.955], [6.233, 7.219, 6.136], [6.572, 4.59, 6.075], [0.334, 4.105, 6.087], [0.819, 10.216, 14.888], [10.01, 9.646, 17.247], [2.68, 7.982, 21.43], [0.918, 3.049, 23.245], [4.429, 6.868, 21.716], [6.175, 5.462, 21.23], [0.949, 6.503, 19.502], [4.265, 9.335, 19.12], [7.934, 0.242, 23.181], [6.034, -0.044, 19.043], [4.425, 3.053, 23.243], [0.924, 0.24, 23.187], [4.423, 1.618, 21.718], [9.486, 2.26, 14.527], [0.929, 6.866, 21.723], [9.566, 5.659, 19.072], [7.921, 3.052, 23.24], [8.098, 4.68, 17.998], [4.532, 6.426, 19.655], [10.537, 3.96, 18.438], [9.46, 4.515, 10.197], [9.672, 4.201, 22.818], [0.899, 9.508, 19.401], [6.262, 5.669, 18.897], [2.668, 0.205, 21.233], [9.598, 0.15, 19.034], [9.437, 7.363, 18.073], [7.627, 2.731, 17.971], [2.671, 4.2, 22.818], [0.874, 8.11, 17.863], [6.173, 2.733, 21.423], [9.741, 0.782, 15.738], [4.422, 5.492, 23.184], [0.919, 1.615, 21.716], [4.436, 8.301, 23.244], [7.893, 8.515, 17.045], [2.8, 7.346, 18.073], [6.174, 4.202, 22.812], [7.929, 8.301, 23.242], [6.18, 7.985, 21.421], [2.579, 0.673, 15.856], [0.936, 1.592, 19.346], [9.672, 5.461, 21.237], [2.817, 5.658, 19.03], [6.034, 1.379, 17.578], [9.682, 9.454, 22.814], [9.683, 7.983, 21.429], [5.923, 3.686, 18.814], [4.074, 2.392, 15.805], [7.844, 6.509, 19.741], [0.934, 8.298, 23.25], [6.773, 6.725, 17.227], [4.382, 2.776, 17.824], [2.684, 0.006, 19.191], [7.925, 1.617, 21.712], [6.182, 9.45, 22.813], [2.519, 3.584, 18.443], [5.912, 9.191, 17.384], [6.177, 0.209, 21.23], [7.92, 5.494, 23.19], [7.929, 6.868, 21.717], [4.426, 0.242, 23.186], [2.67, 2.729, 21.433], [9.678, 0.208, 21.226], [2.666, 5.457, 21.234], [0.736, 6.775, 16.406], [4.438, 1.435, 19.647], [7.157, 3.065, 16.057], [2.931, 0.908, 13.634], [0.923, 5.49, 23.195], [2.681, 9.451, 22.818], [7.914, 9.536, 18.877], [9.672, 2.736, 21.424], [10.0, 3.703, 13.58], [1.052, 8.884, 13.692], [8.746, 7.379, 15.428], [6.254, 1.209, 15.153], [7.454, 5.237, 15.611], [1.819, 1.605, 11.754], [7.978, 10.274, 15.667], [2.783, 5.386, 15.222], [2.485, 9.496, 17.072], [4.134, 8.512, 17.38], [3.751, 3.626, 13.968], [4.258, 5.089, 17.422], [9.735, 5.007, 15.053], [1.285, 4.048, 13.536], [2.772, 8.778, 13.504], [7.874, 1.469, 19.632], [4.407, 10.218, 15.141], [1.071, 1.973, 16.655], [1.802, 5.725, 13.776], [0.616, 7.098, 13.98]]}, "run_times": ["melt and quench of 2 cells with the learned potential PET-MAD, 64 runs (164 atoms): 2,429 to 6,359 s each on 4 vCPUs (AMD EPYC, Intel Xeon).", "r²SCAN relaxation in VASP, 128 runs (164 atoms): 1,006 to 4,947 s each on 16 vCPUs (AMD EPYC, Intel Xeon).", "HSE06 single point in VASP, 4 runs (164 atoms): 1,212 to 1,855 s each on 16 vCPUs (AMD EPYC)."]}